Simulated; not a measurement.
{"formula": "Ce5C2Br9", "space_group": "Pnma", "property": "effective masses", "method": {"name": "r²SCAN+U without spin–orbit coupling or phonons, as the bare bands' conductivity masses, averaged over each edge's carriers at 300 K", "program": "The DFT code and BoltzTraP2 26.3.1"}, "notes": ["A carrier's mass is the harmonic mean over directions.", "The distance to the next band is the least at one k-point, among the states within 0.1 eV of the edge.", "A density-of-states mass is that of one band with both spins which would hold as many carriers.", "The moments are held in their order, which a real crystal may have lost at 300 K. Another order, even of nearly the same energy, can halve or double a heavy mass.", "Values are capped at 50 mₑ. A heavier mass is only rough, and the interpolation's noise can make it far too light.", "These masses can depend strongly on the U, and with the same U two codes differed by a quarter in one of our tests. Real carriers in such a crystal may hop as small polarons, which are left out.", "Coordinates of k are in the reciprocal axes of the conventional cell.", "The remaining notes are on the crystal's structure and ground state.", "In our tests on UO₂, CeO₂ and CeF₃, the gap in r²SCAN+U was about 1 to 3 eV too narrow (against the measured gaps in Chen and Kaltsoyannis, J. Phys. Chem. C 126, 11426, 2022; Lukens et al., Chemical Science, 2023; and Itoh et al., Journal of Luminescence, 2009).", "r²SCAN+U can choose the wrong magnetic order, or give one to a crystal that really has none."], "caution": "Some of these results are doubtful; see the notes after them.", "values": {"electron_mass_mₑ": "over 50", "electron_masses_by_direction_mₑ": {"along b": "over 50", "along a": "over 50", "along c": "over 50"}, "electron_density_of_states_mass_mₑ": 25, "effective_density_of_conduction_states_at_300_K_per_cm3": 3.2e+21, "conduction_bottom_at": "zone-boundary point k = (0.5, 0, 0)", "distance_to_the_next_conduction_band_of_its_spin_eV": 0.0, "distance_to_the_conduction_bottom_of_the_other_spin_eV": 0.0, "hole_mass_mₑ": 5.3, "hole_masses_by_direction_mₑ": {"along a": 4.1, "along c": 5.0, "along b": 8.4}, "hole_density_of_states_mass_mₑ": 4.3, "effective_density_of_valence_states_at_300_K_per_cm3": 2.2e+20, "valence_top_at": "near k = (0, 0.33, 0)", "distance_to_the_next_valence_band_of_its_spin_eV": 0.0, "distance_to_the_valence_top_of_the_other_spin_eV": 0.01}, "structure": {"cell": {"a": 11.31, "b": 9.929, "c": 16.673}, "sites": [["Ce", "4c", 0.0376, 0.25, 0.0648], ["Ce", "4c", 0.069, 0.25, 0.8416], ["Ce", "4c", 0.366, 0.25, 0.1455], ["Ce", "8d", 0.1918, 0.5468, 0.4484], ["C", "4c", 0.1793, 0.25, 0.9561], ["C", "4c", 0.2553, 0.25, 0.0269], ["Br", "4c", 0.1183, 0.25, 0.4365], ["Br", "4c", 0.1341, 0.25, 0.2262], ["Br", "4c", 0.3399, 0.25, 0.7907], ["Br", "8d", 0.0688, 0.0359, 0.6085], ["Br", "8d", 0.1149, 0.5726, 0.0594], ["Br", "8d", 0.1311, 0.5508, 0.8233]], "relaxed_in": "r²SCAN+U (U = 1 eV on Ce)", "starting_structure": "a measured one from the Crystallography Open Database"}, "ground_state": {"method": "r²SCAN+U", "program": "dft", "energy_above_hull_meV_per_atom": 0, "magnetic_order": "ferrimagnetic", "kind_of_order_is_decided_in_this_method": false}, "notes_on_the_results": {"notes": ["The conduction band comes within 0.02 eV of its bottom at a point near k = (0, 0.33, 0) too.", "Electrons, whose edge lies at the zone-boundary point k = (0.5, 0, 0): 140 mₑ along b, 310 along a and 9200 along c, with a harmonic mean of 290. Their band comes within 0.02 eV of that edge at a point near k = (0, 0.33, 0), where the gap counts as direct. Their density-of-states mass, that of one band with both spins which would hold as many carriers as all their valleys do, is 25.3 mₑ. At the edge's own wavevector, the next band of its spin lies 0.01 eV higher. Among the states within 0.1 eV of the edge, that vertical distance falls to zero. The other spin's edge lies at about the same level.", "The gap of these bands, 1.50 eV, is well under HSE06's, 2.64, so their edges may be other states than the real ones, or have other shapes.", "The conduction band may be cerium's 4f, which r²SCAN misplaces.", "The remaining notes are on the crystal's structure and ground state.", "Two compounds that might be among its lowest competing phases, Ce₅C₂Br₈ (structure by analogy, space group P-1, with 60 atoms in its primitive cell) and Ce₁₂C₆Br₁₇ (structure by analogy, space group C2/c, with 70 atoms in its primitive cell), went uncalculated, so the energy above the hull may be too low.", "The magnetic order is undecided, since the runs disagree on how the lowest states rank. Its opposed Ce moments are equal, as in an antiferromagnet, and it counts as ferrimagnetic only because no symmetry relates their sites."], "on_the_method": {"known_error": "We have no test on magnets or on bands as narrow as its electrons' and holes', whose masses depend strongly on the functional and the U, and whose real carriers often hop as small polarons."}}, "run_times": {"this_property": ["r²SCAN+U single point with band energies, with its SCF unconverged, 11 runs (64 atoms, 24 k-points, spin-polarised): from 51 min (bands at 19 k-points) to 97 min (bands at 80 k-points) on 32 vCPUs (Intel Xeon), summing to 12 h.", "r²SCAN+U single point with band energies, 11 runs (64 atoms, 24 k-points, spin-polarised): from 51 min (bands at 1 k-point) to 2.0 h (bands at 108 k-points) on 32 vCPUs (Intel Xeon), summing to 15 h.", "BoltzTraP2, band interpolation and Boltzmann transport (64 atoms, 96 bands, 288 irreducible k-points): 10 s on 4 vCPUs (Intel Xeon).", "Together these used 865 vCPU-hours."]}}